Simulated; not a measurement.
{"material": "amorphous Ge₂₃Sb₂₃Te₅₄", "family": "selector and phase-change alloys", "design": {"base": "Te", "second": "Sb", "second_percent": 23, "third": "Ge", "third_percent": 23, "fourth": null, "fourth_percent": 0}, "nominal_atomic_percent": {"Ge": 23.0, "Sb": 23.0, "Te": 54.0}, "method": "One cell of this glass, which learned potentials quenched from the melt and DFT then relaxed. One cell's values scatter about the glass's. The melts were cooled under a load, which was chosen to bring six trial glasses near their measured densities. So fast a quench leaves more disorder than a real glass has, and the composition may really crystallise or unmix. VASP then calculated the cells in r²SCAN+rVV10 at one k-point, without spin. A cell counts as relaxed if no force is over 0.15 eV/Å. A learned potential proposes how the ions follow a strain or a field, and directions in which it slides are pinned. That can leave one cell's modulus a fifth too high. The moduli are Voigt's averages, an upper bound. Neighbours are counted within 0.4 Å of the sum of their covalent radii but not across four-membered rings, and their means are over the atoms. The mean bond length averages each kind of bond's median. The formation energy is from the elements' crystals and molecules, whose runs had their own cutoff and k-meshes, with no correction. The electrons' responses are plain r²SCAN's. The spectrum is of independent electrons on a finer mesh, with the empty bands raised by HSE06's shift. Tauc's line is fitted where α is 100,000 to 400,000 per cm. The index is at 1550 nm, from that spectrum alone. The index leaves out the defects' absorption, below the Tauc gap or under 0.25 eV in r²SCAN. A nearly gapless cell's index can be a fifth from the others'.", "check_against_measurements": {"summary": "Against measurements on chalcogenide films and glasses, this method's mean error, and its root-mean-square error in a change, were: density 3% low and 4% (32 cases, and 1 with no value); Young's modulus 14% low and 20% (32 cases); index 7% high and 11% (18 cases); dielectric constant κ 4% high and 24% (8 cases, and 2 with no value); Tauc gap 22% low and 29% (27 cases). Over amorphous materials of all sorts, they were 1% high and 2% for 50 bond lengths, and 1% high and 13% for 53 coordination numbers. Between like materials the Tauc gap did no better than predicting no change. There were too few cases to judge dielectric constant κ. No formation energy or thermal conductivity was compared.", "properties": {"density": {"bar": "met", "least_change_taken_as_resolved": "10%"}, "Young's modulus": {"bar": "missed, with an error in a change of 20%, against a bar of 13% and 44% for predicting no change", "least_change_taken_as_resolved": "22%"}, "refractive index": {"bar": "missed, with an error in a change of 11%, against a bar of 3.5% and 22% for predicting no change", "least_change_taken_as_resolved": "13%"}, "mean bond length": {"bar": "missed, with an error in a change of 2.7% among films, against a bar of 2% and 22% for predicting no change", "least_change_taken_as_resolved": "4%"}, "mean coordination number": {"bar": "missed, with an error in a change of 13% (15% among films), against a bar of 10% and 69% for predicting no change", "least_change_taken_as_resolved": "17%"}}, "failed": {"Tauc gap, between like materials": "an error in a change of 29%, against a bar of 9% and 24% for predicting no change"}}, "atoms_in_the_cell": {"Ge": 22, "Sb": 22, "Te": 52}, "density_g_per_cm3": 5.827, "youngs_modulus_gpa": 27.349, "mean_coordination": 2.812, "mean_bond_length_angstrom": 2.815, "formation_energy_ev_per_atom": 0.029, "bulk_modulus_gpa": 20.922, "shear_modulus_gpa": 10.665, "failures": [], "structure_from_the_learned_potential": {"cubic_cell_side_angstrom": 14.552, "positions_angstrom": {"Ge": [[12.525, 0.532, 8.465], [6.313, 0.485, 0.293], [12.362, 12.333, 0.595], [3.195, 0.373, 12.985], [13.56, 11.213, 11.792], [3.421, 6.942, 11.648], [7.097, 10.86, 5.647], [11.16, 8.307, 10.824], [2.338, 3.735, 5.044], [7.149, 11.211, 3.131], [8.873, 6.45, 1.064], [7.168, 11.063, 11.932], [0.369, 13.264, 10.667], [14.532, 8.506, 9.252], [13.164, 4.064, 5.892], [0.101, 6.527, 3.132], [1.636, 1.378, 8.036], [5.143, 1.392, 6.333], [10.124, 6.926, 4.37], [3.514, 10.094, 4.182], [1.251, 9.431, 0.56], [3.279, 3.863, 14.132]], "Sb": [[5.207, 9.563, 8.916], [3.035, 0.398, 2.274], [1.009, 10.419, 5.203], [2.704, 10.899, 8.352], [11.322, 9.778, 4.6], [1.032, 12.961, 2.659], [12.111, 1.376, 12.76], [13.606, 0.373, 3.662], [4.126, 4.157, 8.921], [7.81, 7.795, 13.551], [8.589, 1.362, 9.513], [3.977, 13.173, 6.783], [13.061, 2.512, 10.19], [11.589, 3.711, 1.775], [14.091, 6.889, 12.62], [8.546, 13.915, 13.801], [8.286, 4.378, 7.174], [9.972, 13.411, 6.126], [1.096, 7.825, 6.753], [7.231, 4.031, 3.358], [4.246, 6.646, 1.823], [7.649, 7.325, 9.905]], "Te": [[6.692, 0.962, 2.908], [10.421, 13.606, 9.105], [3.658, 7.127, 8.912], [11.462, 12.735, 12.605], [14.201, 3.521, 3.373], [6.784, 4.206, 9.903], [7.867, 1.423, 6.571], [10.284, 3.61, 9.04], [11.726, 1.394, 6.167], [8.532, 3.845, 0.815], [0.953, 1.335, 11.007], [2.876, 12.542, 10.648], [9.794, 10.292, 2.339], [13.117, 6.873, 5.845], [0.546, 12.309, 14.499], [4.572, 12.51, 4.099], [12.651, 10.39, 9.343], [5.316, 2.176, 13.058], [14.314, 9.364, 2.846], [1.676, 6.27, 0.656], [12.703, 4.118, 13.742], [7.709, 11.132, 14.432], [10.213, 4.305, 4.854], [14.536, 13.449, 8.035], [1.331, 8.915, 11.576], [5.628, 5.991, 13.823], [9.389, 6.122, 11.86], [9.522, 10.408, 6.701], [1.959, 0.774, 5.313], [8.91, 10.028, 10.305], [1.009, 4.07, 7.514], [13.128, 6.313, 9.978], [11.884, 0.385, 1.368], [7.494, 7.049, 3.232], [6.923, 13.616, 11.465], [8.666, 13.414, 2.925], [5.325, 8.822, 5.714], [4.417, 13.216, 0.298], [12.154, 8.918, 13.303], [1.542, 1.757, 0.179], [2.478, 6.581, 4.421], [4.479, 3.728, 2.426], [4.921, 4.136, 6.101], [5.019, 9.672, 11.808], [9.401, 1.992, 12.418], [11.424, 6.679, 1.915], [6.605, 12.374, 7.761], [4.299, 1.208, 8.94], [12.484, 12.398, 5.135], [2.208, 4.533, 11.589], [9.392, 7.102, 7.732], [3.781, 9.737, 1.558]]}}, "structure_relaxed_by_dft": {"cubic_cell_side_angstrom": 14.596, "positions_angstrom": {"Ge": [[12.613, 0.502, 8.502], [6.452, 0.491, 0.388], [12.445, 12.453, 0.638], [3.204, 0.284, 13.026], [13.473, 11.149, 11.761], [3.405, 7.057, 11.818], [7.191, 10.856, 5.799], [10.886, 8.312, 10.783], [2.586, 3.867, 5.068], [7.033, 11.261, 3.311], [8.887, 6.469, 1.054], [7.114, 10.994, 12.178], [0.283, 13.268, 10.698], [14.298, 8.67, 9.091], [13.474, 4.101, 5.923], [0.434, 6.66, 2.84], [1.453, 1.461, 7.996], [5.193, 1.416, 6.469], [10.036, 6.946, 4.44], [3.524, 9.713, 4.293], [1.252, 9.663, 0.482], [3.585, 3.825, 14.06]], "Sb": [[5.211, 9.771, 9.162], [3.224, 0.387, 2.241], [1.065, 10.453, 5.248], [2.704, 10.995, 8.348], [11.409, 9.844, 4.695], [1.07, 13.118, 2.624], [12.314, 1.36, 12.756], [13.856, 0.668, 3.616], [3.995, 4.089, 9.15], [7.959, 7.757, 13.471], [8.691, 1.232, 9.656], [4.136, 13.221, 6.854], [13.135, 2.534, 10.165], [11.631, 3.685, 1.744], [13.984, 6.935, 12.434], [8.654, 13.899, 13.903], [8.297, 4.237, 7.208], [10.195, 13.484, 6.123], [0.969, 7.904, 6.751], [7.128, 3.993, 3.299], [4.315, 6.781, 1.633], [7.232, 6.775, 10.052]], "Te": [[6.704, 0.974, 3.012], [10.542, 13.571, 9.198], [3.95, 7.171, 9.13], [11.474, 12.718, 12.695], [14.379, 3.637, 3.253], [6.684, 3.938, 10.091], [7.859, 1.198, 6.658], [10.335, 3.522, 9.185], [11.755, 1.435, 6.244], [8.561, 3.852, 0.789], [0.879, 1.224, 11.266], [2.853, 12.61, 10.656], [10.023, 10.583, 2.391], [13.064, 6.801, 5.901], [0.596, 12.494, 14.498], [4.57, 12.382, 4.186], [12.45, 10.597, 9.293], [5.41, 2.033, 13.051], [14.423, 9.518, 2.824], [1.761, 6.345, 0.406], [12.627, 4.124, 13.76], [7.787, 10.924, 0.043], [9.99, 4.302, 4.837], [0.057, 13.482, 8.012], [1.181, 8.907, 11.328], [5.64, 6.017, 13.511], [9.492, 6.023, 11.76], [9.6, 10.357, 6.814], [1.983, 1.019, 5.34], [8.732, 10.087, 10.387], [1.218, 4.394, 7.383], [13.022, 6.414, 9.775], [11.916, 0.527, 1.45], [7.428, 7.133, 3.148], [6.898, 13.546, 11.664], [8.797, 13.309, 2.987], [5.476, 8.796, 5.974], [4.533, 13.253, 0.314], [11.966, 8.824, 13.245], [1.734, 1.824, 0.21], [2.753, 6.834, 4.264], [4.449, 3.902, 2.184], [5.184, 4.116, 6.113], [4.801, 9.848, 12.045], [9.482, 1.83, 12.522], [11.381, 6.759, 1.996], [6.652, 12.431, 7.895], [4.093, 1.178, 9.078], [12.628, 12.398, 5.119], [2.243, 4.563, 11.452], [8.676, 7.067, 7.684], [3.715, 9.904, 1.564]]}}, "run_times": ["melt and quench on a learned NEP in LAMMPS, and an anneal on PET-MAD-S 1.6, 6 runs (96 to 104 atoms): 1,016 to 1,507 s each on 4 vCPUs (AMD EPYC).", "r²SCAN+rVV10 relaxation in VASP, 6 runs (96 to 104 atoms): 770 to 2,174 s each on 16 vCPUs (AMD EPYC, Intel Xeon).", "r²SCAN response to a field in VASP, 3 runs (96 to 104 atoms): 3,242 to 3,846 s each on 16 vCPUs (AMD EPYC, Intel Xeon).", "r²SCAN+rVV10 force constants in VASP, 3 runs (96 to 104 atoms): 461 to 1,233 s each on 16 vCPUs (AMD EPYC).", "r²SCAN+rVV10 elastic constants in VASP, 6 runs (96 to 104 atoms): 755 to 1,871 s each on 16 vCPUs (AMD EPYC, Intel Xeon).", "HSE06 levels in VASP, 4 runs (96 to 104 atoms): 124 to 235 s each on 16 vCPUs (AMD EPYC, Intel Xeon).", "r²SCAN optical spectrum in VASP, 4 runs (96 to 104 atoms): 551 to 1,123 s each on 16 vCPUs (AMD EPYC).", "r²SCAN response to a field in VASP, with no result: 47 s on 16 vCPUs (Intel Xeon)."]}